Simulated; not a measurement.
{"formula": "Ca2Cu4GaSn3", "space_group": "P-4m2", "property": "relaxed structure and formation energy", "method": {"name": "r²SCAN", "program": "dft", "known_error": "On alloys and other crystals with few anions or none in our tests, it missed measured formation enthalpies by 0.05 eV per atom and volumes by 1.5% on average. Its competing phases and elements may have used any of our builds. Put on one zero, their energies agreed within 0.13 meV per atom in nine of ten, but about one magnetic run in fifty ended in another state."}, "notes": ["A learned potential took the relaxation's first steps, and DFT finished it. No distortion of lower symmetry was looked for, except any that an order of spins or orbitals brings, so the crystal may be unstable against one.", "The values with spin–orbit coupling rest on a further run, with no atom moved. All the others leave it out.", "The hull is built from a list of measured and predicted phases of these elements, in the same method. Most of those were relaxed by a learned potential and then loosely by DFT, which in a few left the potential's cell as it was.", "In our tests the cohesive energies of 22 transition metals missed by 0.4 eV per atom on average, and a compound carries its elements' errors in proportion.", "The states at the Fermi level are averaged over about 0.1 eV.", "A label such as Cu1 counts that element's sites, in the structure's order.", "The formation energy is relative to fcc Ca, fcc Cu, α-Ga and grey Sn.", "Our list of phases has no other structure of this formula, so none was compared.", "r²SCAN puts grey tin, the reference for Sn, about 0.1 eV per atom too far below white tin, the metal (against the real difference in Mehl et al., arXiv:2010.07168). So a metal's formation energy can be about 0.1 eV too high for each Sn atom, as our fit to measured intermetallics also finds, with a wide scatter. That changes its energy above the hull only where elemental Sn is a competing phase."], "values": {"formation_energy_eV_per_atom": -0.321, "energy_above_hull_meV_per_atom": 39, "cohesive_energy_eV_per_atom": 3.56, "band_gap_eV": 0.0, "states_at_fermi_level_per_eV_per_atom": 0.37, "unenhanced_sommerfeld_coefficient_mJ_per_K2_per_mol_of_atoms": 0.87, "density_g_per_cm3": 6.31, "volume_Å3_per_atom": 20.01, "magnetic_order": "none", "formation_energy_with_spin_orbit_eV_per_atom": -0.321, "band_gap_with_spin_orbit_eV": 0.0, "states_at_fermi_level_with_spin_orbit_per_eV_per_atom": 0.37, "dimensions_of_bonding": 3, "is_polar": false, "nearest_neighbours_Å": {"Cu–Sn": 2.55, "Cu–Ga": 2.57, "Ca–Sn": 3.29}, "neighbours": {"Ca": "6 Sn (4 at 3.29 and 2 at 3.47 Å), 8 Cu (4 at 3.32 and 4 at 3.43 Å) and 2 Ga at 3.47 Å [1 more Sn at 4.09 Å]", "Cu1 and Cu2": "4 Sn at 2.59 Å, 4 Cu at 3.05 Å and 4 Ca at 3.43 Å", "Cu3": "3 Sn (1 at 2.55 and 2 at 2.57 Å), 2 Ga at 2.57 Å and 4 Ca at 3.32 Å", "Ga": "4 Cu at 2.57 Å, 4 Sn at 3.05 Å and 4 Ca at 3.47 Å [distorted cuboctahedron]", "Sn1": "4 Cu at 2.57 Å, 4 Ga at 3.05 Å and 4 Ca at 3.47 Å [distorted cuboctahedron]", "Sn2": "5 Cu (1 at 2.55 and 4 at 2.59 Å) and 4 Ca at 3.29 Å"}, "lowest_mixture_of_other_formulas": [{"formula": "Cu3Ga", "space_group": "P6_3/mmc", "share_of_atoms": 0.4, "formation_energy_eV_per_atom": -0.105, "structure_is_from": "the Materials Project"}, {"formula": "Ca6Cu2Sn7", "space_group": "C2/m", "share_of_atoms": 0.3, "formation_energy_eV_per_atom": -0.617, "structure_is_from": "the Materials Project"}, {"formula": "CaSn2", "space_group": "R-3m", "share_of_atoms": 0.15, "formation_energy_eV_per_atom": -0.548, "structure_is_by_analogy": true}, {"formula": "CaCu2Sn2", "space_group": "C2/m", "share_of_atoms": 0.15, "formation_energy_eV_per_atom": -0.338, "structure_is_from": "the Materials Project"}], "energy_above_that_mixture_meV_per_atom": 39}, "structure": {"cell": {"a": 4.313, "c": 10.758}, "sites": [["Ca", "2g", 0, 0.5, 0.2477], ["Cu", "1a", 0, 0, 0], ["Cu", "1b", 0.5, 0.5, 0], ["Cu", "2g", 0, 0.5, 0.6308], ["Ga", "1c", 0.5, 0.5, 0.5], ["Sn", "1d", 0, 0, 0.5], ["Sn", "2g", 0, 0.5, 0.8675]], "relaxed_in": "r²SCAN", "before_relaxation": {"source": "a calculated one from the Alexandria database", "space_group": "P-4m2", "cell": {"a": 4.426, "c": 10.597}, "sites": [["Ca", "2g", 0, 0.5, 0.2451], ["Cu", "1a", 0, 0, 0], ["Cu", "1b", 0.5, 0.5, 0], ["Cu", "2g", 0, 0.5, 0.6289], ["Ga", "1c", 0.5, 0.5, 0.5], ["Sn", "1d", 0, 0, 0.5], ["Sn", "2g", 0, 0.5, 0.8693]]}}, "notes_on_the_results": {"notes": ["No lower state came from starting with parallel spins."]}, "run_times": {"relaxation_and_ground_state": ["The learned potential PET-MAD, first guess at the structure, which DFT may not use (10 atoms): 14 s on 4 vCPUs (AMD EPYC).", "r²SCAN single point, 5 runs (10 atoms): from 14 s (192 k-points, light settings) to 38 s (192 k-points, spin-polarised, light settings) on 4 vCPUs (Intel Xeon), summing to 2.2 min.", "r²SCAN relaxation, 2 runs (10 atoms, 4 steps): 10 s (196 k-points) and 13 s (432 k-points) on 16 vCPUs.", "r²SCAN single point with band energies (10 atoms, 256 k-points, bands at 121 k-points): 26 s on 16 vCPUs (Intel Xeon).", "r²SCAN single point with density of states (10 atoms, 147 k-points, 1,176-point k-mesh for the density of states): 30 s on 16 vCPUs (Intel Xeon).", "r²SCAN+SOC single point with density of states (10 atoms, 147 k-points, 1,176-point k-mesh for the density of states): 1.9 min on 16 vCPUs (Intel Xeon).", "Together these used 61 vCPU-minutes."]}}